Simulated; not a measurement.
{"material": "amorphous Zr₅₅Hf₂₆Si₁₉ oxide", "family": "amorphous high-κ oxides", "design": {"base": "Zr", "second": "Hf", "second_percent": 26, "third": "Si", "third_percent": 19, "fourth": null, "fourth_percent": 0, "nitrogen": 0}, "nominal_atomic_percent": {"Hf": 8.67, "O": 66.67, "Si": 6.33, "Zr": 18.33}, "method": "One cell of this glass, which learned potentials quenched from the melt and DFT then relaxed. One cell's values scatter about the glass's. Springs kept the hot anions from pairing. So fast a quench leaves more disorder than a real glass has, and the composition may really crystallise or unmix. VASP then calculated the cells in r²SCAN+rVV10 at one k-point, without spin. A cell counts as relaxed if no force is over 0.15 eV/Å. A learned potential proposes how the ions follow a strain or a field, and directions in which it slides are pinned. That can leave one cell's modulus a fifth too high. The moduli are Voigt's averages, an upper bound. Neighbours are counted within 1.32 times the cation's usual distance to its three nearest anions, and their means are over the cations. The mean bond length averages each kind of bond's median. The formation energy is from the elements' crystals and molecules, whose runs had their own cutoff and k-meshes, with no correction. The electrons' responses are plain r²SCAN's. The spectrum is of independent electrons on a finer mesh, with the empty bands raised by HSE06's shift. Tauc's line is fitted where α is 30,000 to 200,000 per cm, and no gap is given where it ends well below the cells' lowest transitions. The index is at 633 nm, from ε∞ in a finite field, with that spectrum's dispersion.", "check_against_measurements": {"summary": "Against measurements on dense films and bulk glasses of oxides and oxynitrides, this method's mean error, and its root-mean-square error in a change, were: density 1% low and 5% (45 cases); Young's modulus 18% low and 21% (29 cases); index 1% high and 3% (34 cases); dielectric constant κ 3% low and 37% (76 cases); Tauc gap 13% low and 23% (31 cases, and 1 with no value). Over amorphous materials of all sorts, they were 1% high and 2% for 50 bond lengths, and 1% high and 13% for 53 coordination numbers. No formation energy or thermal conductivity was compared.", "properties": {"density": {"bar": "met", "least_change_taken_as_resolved": "12%"}, "Young's modulus": {"bar": "missed, with an error in a change of 21% (23% among films), against a bar of 11% and 64% for predicting no change", "least_change_taken_as_resolved": "26%"}, "refractive index": {"bar": "missed, with an error in a change of 4.1% among films, against a bar of 3.5% and 19% for predicting no change", "least_change_taken_as_resolved": "7%"}, "dielectric constant κ": {"bar": "missed, with an error in a change of 37% (45% among films), against a bar of 15% and 90% for predicting no change", "least_change_taken_as_resolved": "57%"}, "Tauc gap": {"bar": "missed, with an error in a change of 23%, against a bar of 9% and 39% for predicting no change", "least_change_taken_as_resolved": "26%"}, "mean bond length": {"bar": "missed, with an error in a change of 2.7% among films, against a bar of 2% and 22% for predicting no change", "least_change_taken_as_resolved": "4%"}, "mean coordination number": {"bar": "missed, with an error in a change of 13% (15% among films), against a bar of 10% and 69% for predicting no change", "least_change_taken_as_resolved": "17%"}}}, "known_limit": "In the comparison with measurements, five of nine films with much La or Zr had a calculated κ of 1.6 to 1.8 times the measured one, though two of LaLuO₃ had a third too little. So a rise in κ that comes from adding either may not be real.", "atoms_in_the_cell": {"Hf": 9, "O": 66, "Si": 6, "Zr": 18}, "density_g_per_cm3": 6.031, "mean_coordination": 6.0, "mean_bond_length_angstrom": 2.057, "formation_energy_ev_per_atom": -3.552, "static_dielectric_constant": 17.556, "refractive_index": 2.05, "tauc_gap_ev": 5.278, "electronic_dielectric_constant": 4.077, "hse06_gap_between_levels_at_gamma_ev": 5.306, "failures": ["It gave no elastic constants. They came out unstable, which this method's noise can cause."], "structure_from_the_learned_potential": {"cubic_cell_side_angstrom": 10.795, "positions_angstrom": {"Hf": [[5.52, 7.438, 8.979], [8.816, 7.117, 8.154], [1.064, 8.843, 8.437], [9.27, 9.549, 5.919], [7.073, 4.529, 6.751], [10.647, 1.748, 5.074], [1.09, 0.597, 0.486], [9.714, 9.274, 2.798], [2.056, 5.9, 7.503]], "O": [[3.562, 6.33, 4.656], [5.559, 3.558, 8.04], [6.994, 10.682, 10.265], [3.295, 3.108, 9.356], [8.18, 9.386, 4.169], [0.766, 4.713, 8.595], [9.621, 2.609, 3.616], [7.705, 5.872, 0.884], [2.791, 9.08, 3.413], [10.442, 2.641, 6.817], [9.428, 3.673, 1.242], [8.915, 1.203, 9.188], [8.467, 7.59, 6.075], [6.08, 6.776, 2.704], [5.066, 8.386, 10.686], [6.583, 3.003, 0.02], [2.353, 2.134, 0.808], [10.183, 8.011, 9.593], [7.487, 7.889, 9.811], [8.588, 7.538, 2.585], [3.091, 4.23, 7.04], [0.309, 10.339, 9.763], [8.663, 9.272, 7.896], [10.61, 6.457, 1.174], [8.706, 9.392, 1.013], [2.207, 7.969, 6.509], [3.875, 1.814, 6.993], [8.696, 0.737, 5.841], [5.385, 8.862, 7.594], [0.285, 9.758, 6.811], [0.252, 5.47, 3.497], [4.866, 0.786, 9.406], [3.617, 0.82, 3.58], [1.942, 4.738, 0.091], [6.158, 5.79, 5.384], [0.743, 9.565, 1.78], [3.936, 3.748, 4.407], [5.894, 9.49, 2.047], [2.519, 7.619, 1.217], [3.526, 5.222, 2.284], [10.291, 1.086, 1.538], [1.442, 2.987, 4.384], [3.728, 9.895, 5.711], [6.908, 6.048, 8.253], [1.958, 7.079, 9.307], [7.808, 1.698, 1.947], [5.654, 8.495, 4.773], [8.556, 5.644, 4.19], [10.563, 10.582, 4.266], [10.632, 8.164, 4.569], [5.298, 1.284, 1.539], [0.659, 2.414, 9.884], [5.211, 5.747, 10.334], [6.149, 3.719, 2.526], [4.105, 6.582, 7.722], [7.928, 3.466, 8.581], [6.487, 0.812, 7.281], [8.983, 5.183, 6.842], [2.779, 9.879, 8.529], [10.771, 7.039, 7.398], [9.215, 5.437, 9.505], [1.209, 5.42, 5.76], [7.174, 2.879, 5.704], [2.944, 10.232, 0.913], [6.179, 0.651, 4.72], [1.617, 0.774, 5.614]], "Si": [[6.409, 2.438, 1.593], [3.978, 3.218, 7.888], [2.053, 3.156, 10.391], [2.292, 9.053, 1.874], [9.316, 2.279, 2.071], [7.149, 1.276, 5.843]], "Zr": [[5.025, 10.497, 0.337], [3.447, 6.054, 0.54], [10.182, 6.207, 5.381], [0.243, 6.177, 10.128], [7.336, 7.415, 4.287], [4.343, 10.641, 7.65], [2.126, 4.908, 4.019], [3.154, 2.003, 4.994], [7.162, 4.869, 10.081], [10.029, 3.293, 8.545], [4.219, 7.718, 5.994], [8.932, 10.0, 9.797], [1.607, 9.586, 5.178], [4.996, 10.199, 3.764], [5.205, 5.134, 3.596], [7.099, 7.955, 1.072], [6.902, 1.638, 9.124], [9.337, 5.452, 2.272]]}}, "structure_relaxed_by_dft": {"cubic_cell_side_angstrom": 10.719, "positions_angstrom": {"Hf": [[5.5, 7.348, 8.875], [8.797, 7.06, 8.138], [1.118, 8.772, 8.402], [9.21, 9.53, 5.925], [7.061, 4.547, 6.681], [10.518, 1.829, 4.976], [1.143, 0.606, 0.511], [9.652, 9.193, 2.828], [2.058, 5.845, 7.438]], "O": [[3.542, 6.279, 4.581], [5.553, 3.569, 7.939], [6.95, 10.558, 10.19], [3.327, 3.153, 9.291], [8.111, 9.349, 4.173], [0.805, 4.668, 8.56], [9.531, 2.78, 3.458], [7.623, 5.79, 0.928], [2.82, 8.934, 3.415], [10.305, 2.685, 6.73], [9.196, 3.599, 1.031], [8.895, 1.199, 9.174], [8.431, 7.562, 6.067], [6.056, 6.719, 2.71], [4.866, 8.202, 10.586], [6.467, 2.877, 0.029], [2.426, 2.126, 0.829], [10.155, 7.956, 9.567], [7.434, 7.833, 9.767], [8.549, 7.438, 2.647], [3.064, 4.163, 6.912], [0.373, 10.257, 9.729], [8.623, 9.233, 7.876], [10.41, 6.332, 1.199], [8.669, 9.291, 1.048], [2.224, 7.951, 6.473], [3.872, 1.793, 6.949], [8.605, 0.796, 5.715], [5.415, 8.775, 7.487], [0.31, 9.699, 6.796], [0.194, 5.454, 3.478], [4.863, 0.802, 9.326], [3.354, 0.763, 3.561], [1.951, 4.722, 0.145], [6.053, 5.853, 5.41], [0.743, 9.547, 1.849], [3.876, 3.706, 4.289], [5.841, 9.349, 1.956], [2.327, 7.511, 1.222], [3.584, 5.252, 2.212], [10.225, 1.088, 1.503], [1.391, 3.005, 4.303], [3.685, 9.9, 5.676], [6.911, 5.988, 8.213], [2.014, 7.007, 9.264], [7.727, 1.573, 1.944], [5.567, 8.523, 4.657], [8.416, 5.55, 4.246], [10.484, 10.571, 4.24], [10.576, 8.155, 4.571], [5.213, 1.13, 1.635], [0.721, 2.382, 9.833], [5.229, 5.648, 10.225], [6.128, 3.62, 2.524], [4.102, 6.503, 7.633], [7.887, 3.424, 8.511], [6.455, 0.814, 7.176], [8.974, 5.174, 6.841], [2.854, 9.779, 8.545], [0.034, 6.994, 7.379], [9.186, 5.386, 9.464], [1.23, 5.42, 5.677], [7.08, 2.924, 5.587], [2.946, 10.105, 0.937], [6.046, 0.733, 4.61], [1.52, 0.872, 5.672]], "Si": [[6.316, 2.313, 1.603], [3.979, 3.21, 7.81], [2.099, 3.156, 10.342], [2.257, 8.948, 1.9], [9.198, 2.254, 1.958], [7.053, 1.321, 5.725]], "Zr": [[4.97, 10.34, 0.261], [3.479, 6.11, 0.465], [10.114, 6.189, 5.35], [0.282, 6.11, 10.129], [7.251, 7.405, 4.31], [4.362, 10.55, 7.561], [2.103, 4.911, 3.904], [3.079, 2.014, 4.986], [7.141, 4.764, 10.05], [9.983, 3.264, 8.512], [4.194, 7.654, 5.895], [8.919, 9.919, 9.783], [1.604, 9.614, 5.149], [4.893, 10.197, 3.614], [5.19, 5.074, 3.563], [7.09, 7.852, 1.111], [6.876, 1.604, 9.041], [9.188, 5.278, 2.326]]}}, "run_times": ["melt and quench on the learned potential PET-MAD-S 1.6 (with VASP's single points, to correct its pressure), 6 runs (99 to 102 atoms): 3,391 to 7,772 s each on 4 vCPUs (AMD EPYC, Intel Xeon).", "r²SCAN+rVV10 relaxation in VASP, 6 runs (99 to 102 atoms): 295 to 782 s each on 16 vCPUs (AMD EPYC, Intel Xeon).", "r²SCAN response to a field in VASP, 4 runs (99 to 102 atoms): 1,091 to 1,651 s each on 16 vCPUs (AMD EPYC, Intel Xeon).", "r²SCAN+rVV10 force constants in VASP, 4 runs (99 to 102 atoms): 501 to 685 s each on 16 vCPUs (AMD EPYC, Intel Xeon).", "r²SCAN+rVV10 elastic constants in VASP, with no result: 1,414 s on 16 vCPUs (AMD EPYC).", "HSE06 levels in VASP, 4 runs (99 to 102 atoms): 163 to 254 s each on 16 vCPUs (AMD EPYC, Intel Xeon).", "r²SCAN optical spectrum in VASP, 4 runs (99 to 102 atoms): 441 to 817 s each on 16 vCPUs (AMD EPYC, Intel Xeon).", "r²SCAN+rVV10 elastic constants in VASP, 5 runs (99 to 102 atoms): 765 to 1,348 s each on 16 vCPUs (AMD EPYC, Intel Xeon)."]}